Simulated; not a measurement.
{"formula": "Ba2YAlSe5", "space_group": "P-1", "property": "point defect", "of": {"defect": "K on Ba's site", "site": ["Ba", "2i", 0.1308, 0.4759, 0.2893]}, "method": {"name": "DD-RSH-CAM supercell at one k-point, with the atoms held where r²SCAN+rVV10 left them after a search in PBEsol, and corrected for its size", "program": "VASP 6.6.1, with our DFT code for the band gap and the permittivities, and pydefect 0.10.1 for the correction", "known_error": "Four deep acceptors' levels were 0.4 to 1.2 eV deeper than measured."}, "notes": ["Charges from +1 to −1 were calculated, in a supercell of 54 atoms whose images lie 10.6 Å apart. There, at one mean-value k-point, away from Γ, VASP relaxed eleven defect structures with PBEsol, and then, with r²SCAN+rVV10, the best at each charge that the defect held. A relaxation stops, often at its first step in the second functional, once it is predicted to gain under 4 meV more in the first or 8 meV in the second, and that gain is counted. One that runs out of steps may have up to 50 meV left. The size correction (after Kumagai and Oba) uses a static permittivity of 11.5 to 12.5 by axis. Of two sites it is on the one that is lowest at a charge of −1, by 0.00 eV in PBEsol. Its other charges were started only there, and on another site its levels may differ.", "The remaining notes are on the crystal's structure and ground state.", "The gap in r²SCAN+rVV10 is typically 20 to 30% too narrow, by our tests."], "caution": "Some of these results are doubtful; see the notes after them.", "structure": {"cell": {"a": 7.293, "b": 8.683, "c": 9.424, "alpha": 103.57, "beta": 102.9, "gamma": 107.46}, "sites": [["Ba", "2i", 0.1308, 0.4759, 0.2893], ["Ba", "2i", 0.1627, 0.991, 0.2951], ["Y", "2i", 0.4977, 0.2295, 0.998], ["Al", "2i", 0.3044, 0.3717, 0.6899], ["Se", "2i", 0.008, 0.7582, 0.5057], ["Se", "2i", 0.2037, 0.9108, 0.9453], ["Se", "2i", 0.2117, 0.4076, 0.9252], ["Se", "2i", 0.4815, 0.6499, 0.6876], ["Se", "2i", 0.488, 0.1866, 0.6852]], "relaxed_in": "r²SCAN+rVV10", "starting_structure": "a guess, made by putting other elements into another crystal's structure, and relaxing or resizing it with learned potentials"}, "values": {"stable_charges": null, "transition_levels": null}, "ground_state": {"method": "r²SCAN+rVV10", "program": "our DFT code", "energy_above_hull_meV_per_atom": 0, "magnetic_order": "none"}, "notes_on_the_results": {"notes": ["VASP then ran DD-RSH-CAM on three of the defect's structures and on the perfect cell, with the atoms held. Those are the states that were stable in r²SCAN or might become so, and the hybrid hasn't tested any other charge. The valence-band top is the perfect cell's highest level, moved by r²SCAN's step from its k-point to the true top, and the gap of 3.0 eV is DD-RSH-CAM's by our DFT code. DD-RSH-CAM's share of exact exchange falls from 100% at short range to 18% at long range, which is the inverse of the crystal's electronic permittivity, and is half way between at 0.4 Å.", "Its levels in DD-RSH-CAM aren't settled, since at a charge of 0 a carrier has a wide orbital, which in so small a cell gains up to 0.3 eV too much by exchange with itself.", "Counting from the valence-band top, the study from r²SCAN+rVV10's energies, in HSE06's gap of 2.5 eV, has (0/−1) at 0.42 eV. That puts (0/−1) 2.11 eV below HSE06's conduction-band bottom. That study's energy at a charge of 0 isn't plain r²SCAN's, whose self-interaction tends to spread a carrier. The trapped hole's energy is taken from its orbital, as calculated in the same structure without that carrier.", "These further numbers aren't settled. By DD-RSH-CAM's own states, at 0 and −1, (0/−1) lies 0.42 eV above the valence-band top. The energy of so spread a hole depends on the cell. At its one k-point, the perfect crystal's highest filled level lies 0.18 eV below the valence-band top, and the hole gains up to 0.28 eV by exchange with itself."]}, "run_times": {"this_property": ["Our DFT code, r²SCAN DFPT permittivity and Born charges with their ground state (18 atoms, 36 k-points, further k-points of its own for the field's response): 41 s on 16 vCPUs (AMD EPYC).", "Our DFT code, RPA@r²SCAN dielectric matrix at one q-point with its ground state (18 atoms, 2 k-points, 2,190 empty bands, 100 eV screening cutoff): 52 s on 16 vCPUs (AMD EPYC).", "Our DFT code, DD-RSH-CAM single point (18 atoms, 24 k-points): 6.2 min on 32 vCPUs (Intel Xeon).", "Our DFT code, DD-RSH-CAM's screened stand-in single point with band energies (18 atoms, 24 k-points, bands at 1 k-point): 4.8 min on 32 vCPUs (Intel Xeon).", "Our DFT code, r²SCAN single point (18 atoms, 24 k-points): 19 s on 4 vCPUs (AMD EPYC).", "Our DFT code, r²SCAN single point (18 atoms, 80 k-points): 17 s on 16 vCPUs (AMD EPYC).", "Our DFT code, r²SCAN single point with band energies, 3 runs (18 atoms, 24 k-points): from 10 s (bands at 14 k-points) to 22 s (bands at 93 k-points) on 16 vCPUs (AMD EPYC), summing to 44 s.", "Our DFT code, HSE06 single point with band energies (18 atoms, 24 k-points, bands at 1 k-point): 3.9 min on 32 vCPUs (Intel Xeon).", "Our DFT code, r²SCAN single point with band energies (18 atoms, 36 k-points, bands at 4 k-points): 8 s on 16 vCPUs (AMD EPYC).", "Our DFT code, r²SCAN DFPT Γ-point phonons, permittivity and Born charges with their ground state (18 atoms, 36 k-points, further k-points of its own for the field's response): 94 s on 16 vCPUs (AMD EPYC).", "pydefect, finite-size charge corrections, 20 runs: 2 to 4 s each on 4 vCPUs, summing to 52 s.", "Its runs, timed or not, include those on the perfect crystal, and the semilocal search for the defect's structures."]}}